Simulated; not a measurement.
{"what": "The passage of one Mo atom through monolayer 1H-MoS₂ with two neighbouring empty S columns.", "series": ["Metals through monolayer 1H-MoS₂ with two neighbouring empty S columns (the metal changes)", "Mo through openings in monolayer 1H-MoS₂ (the opening changes)"], "method": "Plane-wave PAW DFT in our DFT code, with a smooth cutoff about 450 eV, Gaussian smearing of 0.01 eV, a dipole correction and a search for lower electronic states at each minimum and top. Structures, and every value that names no other method, are from r²SCAN+rVV10 on Γ alone, at its own lattice constant. The values of HSE06+rVV10, rev-vdW-DF2, RPBE are single points at those structures, and not their own minima or saddles. HSE06's rVV10 has our DFT code's own fitted damping. RPBE has no dispersion. Each value under energies includes the change that r²SCAN+rVV10 gave on a Γ-centred 3×3 k-mesh. The periodic cell is neutral, with one guest, and the sheet free-standing, with no substrate, metal film or field. Energies are static, with no zero-point or thermal terms, and with collinear spin and no spin–orbit coupling.", "search": "The learned potential PET-MAD-S 1.6 proposed the structures: it dropped the atom on up to ten spots of each face (or of one, where they're alike) and put it at 16 random places in the sheet, all within 3.0 Å of the defect's middle, and relaxed 14 ways through, of which 3 had their minima relaxed in DFT. The minima and tops given here were then relaxed in r²SCAN+rVV10, with every atom free and the cell fixed, the tops by a climbing elastic band. The atom was also dropped into the widest channel, and straight over the potential's best landing, in r²SCAN+rVV10 itself. The path is the lowest over all those hops, which may be joined through copies by symmetry. Hops that looked far lower than the highest weren't climbed. No path was tried on which the atom stays behind in place of one of the sheet's, so a lower route may exist. Bands were split at their relaxed dips, which then count as stops.", "lab_check": "The barriers are unchecked, as we found no measured one for a metal's passage through a known opening. Against related measurements, mostly on supported sheets or bulk crystals, r²SCAN+rVV10 missed two of our marks. Taking a top under the free atom's energy plus 0.3 eV as passable, it gave 4 of 5 reported outcomes (3 of them inferred with DFT's help), but not the only one that was blocked, Au at bilayer silica. For K on graphene it gave a binding 46% (0.46 eV) stronger, and a height just over 7% lower, than those on graphite, against marks of 25% and 7%. It met our marks on 6 bond lengths in graphene's holes (1.2% off on average; 4 are EXAFS fits of N-doped carbon powders) and on adatoms' sites and magnetism (5 of 6 right, but not Co's site).", "known_errors": "The search can miss a lower path or minimum. A second one, with other random starts and twice the effort, moved 5 of 58 random cases' barriers by over 0.1 eV: one down by 0.4 eV (53%), and four up by 8 to 14%. Another learned potential led DFT to a barrier over 0.1 eV lower in 2 of 27 (by 4 to 5%), and to such a deeper minimum in 1 of 28 (by 7% of its binding). Cells about twice as large moved 10 barriers by 0.05 eV on average (1.5% of their mean, but 45% of the smallest), and their binding energies by up to 7%, though the cases that depend most on the k-mesh weren't among them. In 4 cases VASP, on the same structures, differed by up to 0.02 eV in the barrier (at most 8%) and up to 0.13 eV in the binding energy (29% of that one).", "definitions": "A minimum counts if the guest has pulled none of the sheet's atoms from its place and lies within 3.8 Å of the defect's axis, or else only where no other was found. A landing is the lowest such one that an atom dropped from that side relaxed into, which can lie within the sheet, or at which the proposed paths stopped at over 2.1 Å from the middle on that side, if the way from there has the same top. A barrier is the path's top over that landing, so it leaves out the energy to get away again afterwards. The binding energy is the free atom's and the empty sheet's, less that of the deepest minimum that counts, which needn't lie on the path. A height is over the sheet's middle plane, as that lies about the atom. The solid metal is bcc Mo.", "empty_sheet": {"cell": "Mo27S50", "unstrained_lattice_constant_A": 3.172, "faces_are_alike": true, "widest_straight_channel_radius_to_the_nuclei_A": 1.66, "cell_moment_muB": {"r²SCAN+rVV10": 0.0, "HSE06+rVV10": 0.0, "rev-vdW-DF2": 0.0, "RPBE": 0.0}, "highest_filled_and_lowest_empty_level_from_the_upper_vacuum_eV": {"r²SCAN+rVV10": [-6.01, -5.29], "HSE06+rVV10": [-6.29, -5.13]}, "about": "This is the lowest form that was found from starts near the plain cut. One whose atoms have hopped to other sites could be lower.", "largest_move_as_the_opening_relaxed_A": 0.32}, "free_atom_moment_muB": {"r²SCAN+rVV10": 6.0, "HSE06+rVV10": 6.0, "rev-vdW-DF2": 6.0, "RPBE": 6.0}, "outcome": "A trap lies on the path, out of which the atom has to climb about 1.7 eV in r²SCAN+rVV10, more than the barrier from above. In r²SCAN+rVV10 the opening holds the atom 3.7 eV more tightly than the perfect sheet does, so getting away costs more than passing.", "energies": {"barrier_from_above_eV": {"r²SCAN+rVV10": 1.46, "HSE06+rVV10": 1.31, "rev-vdW-DF2": 1.52, "RPBE": 1.59}, "binding_energy_eV": {"r²SCAN+rVV10": 4.87, "HSE06+rVV10": 5.04, "rev-vdW-DF2": 5.58, "RPBE": 4.43}, "top_over_the_free_atom_eV": {"r²SCAN+rVV10": -3.17, "HSE06+rVV10": -3.5, "rev-vdW-DF2": -3.82, "RPBE": -2.59}, "top_over_the_deepest_minimum_eV": {"r²SCAN+rVV10": 1.7, "HSE06+rVV10": 1.54, "rev-vdW-DF2": 1.77, "RPBE": 1.83}, "deepest_minimum_over_the_solid_metal_eV": {"r²SCAN+rVV10": 1.12}, "top_over_the_solid_metal_eV": {"r²SCAN+rVV10": 2.82}, "deepest_minimum_over_an_adatom_on_the_perfect_sheet_eV": {"r²SCAN+rVV10": -3.69, "HSE06+rVV10": -3.83, "rev-vdW-DF2": -3.88, "RPBE": -3.6}, "top_over_an_adatom_on_the_perfect_sheet_eV": {"r²SCAN+rVV10": -1.99, "HSE06+rVV10": -2.29, "rev-vdW-DF2": -2.11, "RPBE": -1.77}}, "landing_from_above": {"nearest_neighbours_A": {"S": [2.37, 2.42, 2.57], "Mo": [2.46, 2.49, 2.72, 3.21]}, "guest_hirshfeld_moment_muB": 0.0, "guest_bader_charge_e": 0.65, "sheet_bonds_opened": ["Mo–S from 2.53 to 3.88 Å"], "sheet_bonds_made": ["Mo–S from 3.59 to 2.62 Å"], "largest_move_of_a_sheet_atom_A": 1.33, "cell_moment_muB": {"r²SCAN+rVV10": 0.0, "HSE06+rVV10": 0.0, "rev-vdW-DF2": 0.0, "RPBE": 0.0}, "highest_filled_and_lowest_empty_level_from_the_upper_vacuum_eV": {"r²SCAN+rVV10": [-5.48, -4.91], "HSE06+rVV10": [-5.75, -4.76]}}, "top_of_the_path": {"nearest_neighbours_A": {"Mo": [2.38, 2.57, 2.7, 2.84], "S": [2.44, 2.45, 2.58, 2.63]}, "guest_hirshfeld_moment_muB": 0.1, "guest_bader_charge_e": 0.77, "sheet_bonds_opened": ["Mo–Mo from 2.82 to 4.24 Å", "Mo–S from 2.30 to 3.05 Å", "Mo–S from 2.53 to 3.98 Å"], "sheet_bonds_made": ["Mo–S from 3.94 to 2.49 Å", "Mo–S from 3.59 to 2.48 Å"], "largest_move_of_a_sheet_atom_A": 1.91, "cell_moment_muB": {"r²SCAN+rVV10": 0.0, "HSE06+rVV10": 0.0, "rev-vdW-DF2": 0.0, "RPBE": 0.0}, "highest_filled_and_lowest_empty_level_from_the_upper_vacuum_eV": {"r²SCAN+rVV10": [-5.53, -5.14], "HSE06+rVV10": [-5.84, -5.02]}, "energy_of_bending_the_sheet_alone_eV": 4.06}, "structures": {"about": "Cartesian positions in Å, from r²SCAN+rVV10, of the guest and of 24 of the sheet's atoms about its way.", "cell": [[14.276, 8.242, 0.0], [-14.276, 8.242, 0.0], [0.0, 0.0, 17.0]], "empty": ["Mo 3.91 -3.18 0.00", "Mo 2.15 -0.56 0.00", "S 3.81 -1.35 1.55", "S 3.81 -1.35 -1.55", "S -3.83 1.38 1.56", "S -3.83 1.38 -1.55", "Mo -0.66 -0.38 0.00", "Mo -2.22 2.19 0.00", "Mo 0.59 2.14 0.00", "S 2.14 1.23 1.56", "S 2.14 1.23 -1.56", "S 0.73 3.98 1.55", "S 0.73 3.98 -1.55", "Mo 3.86 2.23 0.00", "Mo -2.27 -3.11 0.00", "S -0.71 -4.01 1.56", "S -0.72 -4.01 -1.55", "Mo 0.79 -3.02 0.00", "S 2.30 -4.04 1.55", "S 2.30 -4.03 -1.55", "S -3.89 -4.06 -1.54", "Mo -3.82 -0.41 0.00", "S -2.11 -1.22 1.58", "S -2.11 -1.22 -1.58"], "landing_from_above": ["Mo 0.13 -1.58 1.62", "Mo 3.97 -3.21 0.00", "Mo 2.17 -0.71 0.04", "S 3.83 -1.34 1.55", "S 3.81 -1.40 -1.57", "S -3.90 1.43 1.55", "S -3.89 1.43 -1.57", "Mo -0.90 0.07 0.11", "Mo -2.32 2.28 -0.01", "Mo 0.59 2.21 0.00", "S 0.99 0.62 1.84", "S 2.16 1.21 -1.42", "S 0.79 3.99 1.54", "S 0.72 4.01 -1.58", "Mo 3.93 2.25 -0.09", "Mo -2.24 -3.09 0.08", "S -0.69 -4.01 1.67", "S -0.72 -4.04 -1.53", "Mo 0.94 -3.25 -0.02", "S 2.43 -4.16 1.56", "S 2.48 -4.12 -1.63", "S -3.83 -4.03 -1.51", "Mo -3.87 -0.38 0.00", "S -2.26 -1.18 1.69", "S -2.10 -1.17 -1.51"], "top_of_the_path": ["Mo -0.15 -1.48 -0.66", "Mo 4.03 -3.26 0.11", "Mo 2.24 -0.83 0.02", "S 3.86 -1.42 1.67", "S 3.89 -1.42 -1.50", "S -3.82 1.37 1.50", "S -3.81 1.44 -1.69", "Mo -1.45 0.80 -1.29", "Mo -2.36 2.57 0.02", "Mo 0.34 2.26 -0.12", "S 2.03 1.19 1.30", "S 0.95 0.38 -1.82", "S 0.66 3.96 1.55", "S 0.73 4.01 -1.58", "Mo 3.90 2.22 0.11", "Mo -2.35 -3.18 -0.11", "S -0.73 -4.04 1.54", "S -0.57 -3.85 -1.59", "Mo 1.10 -3.35 0.13", "S 2.54 -4.22 1.76", "S 2.53 -4.22 -1.49", "S -3.97 -4.14 -1.58", "Mo -3.86 -0.42 -0.18", "S -1.86 -1.14 1.04", "S -2.46 -1.44 -1.93"]}, "run_times": ["relaxation with r²SCAN+rVV10 in our DFT code (3 atoms): 6 s on 8 vCPUs (AMD EPYC).", "starting structures, relaxed by the learned potential PET-MAD-S 1.6 (77 atoms): 58 s on 4 vCPUs (AMD EPYC).", "r²SCAN+rVV10 relaxations in our DFT code, with searches for lower electronic states, 29 runs (77 to 78 atoms): 103 to 1,386 s each on 16 vCPUs (AMD EPYC).", "a search for resting places and paths, by the learned potential PET-MAD-S 1.6 (78 atoms): 1,638 s on 8 vCPUs (AMD EPYC).", "r²SCAN+rVV10 climbing elastic band in our DFT code, with a search for lower electronic states at its top, 8 runs (78 atoms): 352 to 1,262 s each on 16 vCPUs (AMD EPYC, Intel Xeon).", "single points in our DFT code, with searches for lower electronic states, by r²SCAN+rVV10, rev-vdW-DF2, RPBE, 5 runs (1 to 78 atoms): 29 to 810 s each on 16 vCPUs (AMD EPYC).", "HSE06+rVV10 single point in our DFT code, started from r²SCAN+rVV10's, with searches for lower electronic states, 4 runs (1 to 78 atoms): 16 to 68 s each on one H200.", "HSE06+rVV10 single point in our DFT code, started from r²SCAN+rVV10's, with searches for lower electronic states (78 atoms): 84 s on one H100.", "single points in our DFT code, with searches for lower electronic states, by r²SCAN+rVV10 (77 atoms): 564 s on 16 vCPUs (Intel Xeon).", "r²SCAN+rVV10 relaxation of the solid metal in our DFT code (1 atoms): 9 s on 8 vCPUs (AMD EPYC)."]}